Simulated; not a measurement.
{"formula": "SbAsTeSe2", "space_group": "R3m", "property": "phonon spectrum", "method": {"name": "harmonic phonons by finite displacements in r²SCAN+rVV10", "program": "The DFT code for the forces and phonopy 4.13 for the interpolation, with our own scripts for the force constants and sums", "known_error": "In our tests of r²SCAN on insulators without moments, the highest optical frequency at Γ, without any longitudinal shift, was typically 1.3% from the measured one (91 crystals) and the entropy at 298 K 1.2% (62), with nine in ten within about 6 and 4%, but one soft polar mode was 30% too low."}, "notes": ["The force constants are from frozen waves at 4 distinct wavevectors, on a superlattice that is at least 7 Å across. The softest waves were calculated again with more k-points.", "The band gap in r²SCAN+rVV10 is too small for Born charges, so the LO–TO splitting is left out near Γ, and the top of each band of modes may be too low. So may the highest frequency, and any gap between the bands may be too wide or not be real.", "The sums over the modes are given whether or not the crystal survives to each temperature, and leave out anharmonicity and thermal expansion.", "An instability between the calculated wavevectors could be missed, as could a weak one to a uniform strain.", "The Debye temperature is that of a Debye spectrum with the same mean frequency, and can lie far from the usual one, which rests on the sound waves.", "Wavevectors q are in the reciprocal axes of the conventional cell.", "The values leave out spin–orbit coupling.", "The remaining notes are on the crystal's structure and ground state.", "The ground state's two gaps alone don't show whether spin–orbit coupling has inverted the bands.", "Without spin–orbit coupling, a narrow gap in r²SCAN+rVV10 of a compound of Sb, Te, Hg or Tl can be too wide as well as too narrow.", "With spin–orbit coupling a gap in r²SCAN+rVV10 is usually too narrow, unless the bands are inverted, so it needn't be nearer the real one than the gap without."], "caution": "Some of these results are doubtful; see the notes after them.", "structure": {"cell": {"a": 3.994, "c": 29.117}, "sites": [["Sb", "3a", 0, 0, 0], ["As", "3a", 0, 0, 0.2115], ["Te", "3a", 0, 0, 0.8235], ["Se", "3a", 0, 0, 0.3875], ["Se", "3a", 0, 0, 0.6035]], "relaxed_in": "r²SCAN+rVV10", "starting_structure": "a calculated one, made by putting other elements into a structure from the Materials Project or the Crystallography Open Database and relaxing it with the learned potential PET-OMat"}, "values": {"has_imaginary_modes": false, "highest_frequency_cm-1": 219, "optical_frequencies_at_gamma_cm-1": [49, 49, 68, 68, 82, 133, 133, 139, 139, 149, 191, 218], "frequencies_at_zone_boundary_cm-1": {"q = (0, 0, 3/2)": [17, 17, 31, 48, 48, 76, 90, 90, 133, 133, 136, 136, 154, 207, 218], "q = (0, 1/2, 1)": [34, 62, 68, 72, 82, 82, 92, 99, 115, 127, 132, 134, 145, 166, 196], "q = (1/2, 0, 1/2)": [35, 59, 70, 70, 76, 80, 94, 98, 121, 123, 133, 133, 144, 163, 196]}, "dispersion_cm-1": {"(ζ, 0, 0)": {"ζ = 0": [0, 0, 0, 49, 49, 68, 68, 82, 133, 133, 139, 139, 149, 191, 218], "ζ = 3/8*": [32, 58, 59, 68, 85, 88, 102, 106, 116, 125, 129, 136, 140, 165, 188], "ζ = 3/4*": [38, 56, 57, 58, 78, 92, 106, 113, 118, 126, 127, 138, 149, 182, 186], "ζ = 9/8*": [29, 34, 48, 52, 60, 73, 91, 103, 129, 131, 133, 137, 149, 196, 209], "ζ = 3/2": [34, 62, 68, 72, 82, 82, 92, 99, 115, 127, 132, 134, 145, 166, 196]}, "(ζ, ζ, 0)": {"ζ = 0": [0, 0, 0, 49, 49, 68, 68, 82, 133, 133, 139, 139, 149, 191, 218], "ζ = 1/6*": [35, 49, 63, 67, 82, 96, 106, 113, 115, 122, 124, 137, 147, 173, 175], "ζ = 1/4*": [48, 49, 78, 81, 87, 103, 106, 110, 115, 121, 130, 132, 139, 165, 166], "ζ = 1/3*": [51, 54, 75, 83, 100, 109, 114, 115, 117, 120, 123, 125, 144, 156, 159], "ζ = 1/2": [34, 62, 68, 72, 82, 82, 92, 99, 115, 127, 132, 134, 145, 166, 196]}, "(0, 0, ζ)": {"ζ = 0": [0, 0, 0, 49, 49, 68, 68, 82, 133, 133, 139, 139, 149, 191, 218], "ζ = 3/8*": [7, 7, 11, 49, 49, 71, 71, 81, 133, 133, 139, 139, 150, 193, 218], "ζ = 3/4*": [12, 12, 21, 49, 49, 79, 79, 79, 133, 133, 138, 138, 152, 198, 219], "ζ = 9/8*": [16, 16, 29, 49, 49, 77, 86, 86, 133, 133, 137, 137, 154, 204, 219], "ζ = 3/2": [17, 17, 31, 48, 48, 76, 90, 90, 133, 133, 136, 136, 154, 207, 218]}}, "density_of_states": {"bin_width_cm-1": 20, "percent_of_modes": [0, 5, 10, 13, 14, 17, 22, 7, 6, 5, 1]}, "mean_frequency_cm-1": 107, "mean_frequency_by_element_cm-1": {"Sb": 94, "As": 113, "Te": 97, "Se": 117}, "debye_temperature_of_the_mean_frequency_K": 206, "widest_gap_cm-1": 0, "zero_point_energy_meV_per_atom": 20.0, "vibrational_free_energy_meV_per_atom": {"50 K": 19, "100 K": 12, "200 K": -17, "298 K": -57, "600 K": -224, "1000 K": -506}, "vibrational_entropy_J_per_K_mol_atoms": {"50 K": 7.4, "100 K": 19.0, "200 K": 34.4, "298 K": 43.9, "600 K": 61.1, "1000 K": 73.8}, "isochoric_heat_capacity_J_per_K_mol_atoms": {"50 K": 12.5, "100 K": 20.2, "200 K": 23.6, "298 K": 24.3, "600 K": 24.8, "1000 K": 24.9}, "isochoric_specific_heat_at_298_K_J_per_g_K": 0.252, "mean_on_site_force_constant_N_per_m": {"Sb": 79, "As": 67, "Te": 82, "Se": 68}, "rms_displacement_along_one_axis_at_298_K_Å": null, "rms_displacement_along_one_axis_at_0_K_Å": null, "rms_displacement_by_axis_at_298_K_Å": null}, "ground_state": {"method": "r²SCAN+rVV10", "program": "dft", "energy_above_hull_meV_per_atom": 6, "magnetic_order": "none"}, "notes_on_the_results": {"notes": ["With so small a gap the electrons are smeared by 0.15 eV, as a metal's are, which can put some of them across it.", "No mode is imaginary at the wavevectors that were calculated. Between them the interpolation dips to 4i cm⁻¹ in a few modes, which is probably its own error.", "The zone's boundary is listed only where a wave doubles the cell. The softest mode there has 29% of its kinetic energy on Sb, 25% on Te, 23% on Se and 23% on As, and moves the atoms mostly perpendicular to c. As moves furthest.", "The spectrum has no gap wider than 6 cm⁻¹.", "The displacements are unsettled and may be far off, and the sums at 50 to 200 K are less sure than the rest, since they rest on the longest waves, which the interpolation makes too soft.", "The dispersion's lines are in the reciprocal axes of the conventional cell, and run from Γ up to the wave that doubles the primitive cell. A point with * is interpolated, which is least sure for the lowest branches, and can make a real mode imaginary. On a superlattice under 10 Å across, a low mode with * can be off by half or more, as one was in our test of HfVGe. Here the interpolation may well make the lowest modes too soft. Without the LO–TO splitting, its longitudinal modes may be too low at ζ = 0, and any interpolated point is less sure."]}, "run_times": {"this_property": ["r²SCAN+rVV10 single point (5 atoms, 784 k-points): 20 s on 4 vCPUs (AMD EPYC).", "r²SCAN+rVV10 single point, 41 runs: from 18 s (5 atoms, 784 k-points) to 1.7 min (10 atoms, 972 k-points) on 16 vCPUs (AMD EPYC), summing to 27 min.", "phonopy, phonon spectrum and thermal properties from given force constants (5 atoms): 2 s on 4 vCPUs (AMD EPYC).", "phonopy, phonon density of states from given force constants (5 atoms): 1 s on 4 vCPUs (AMD EPYC).", "phonopy, phonon dispersion from given force constants (5 atoms): 2 s on 4 vCPUs (AMD EPYC).", "Together these used 7.2 vCPU-hours."]}}